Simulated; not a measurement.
{"formula": "ScTaSi2O8", "space_group": "I-4m2", "property": "lattice thermal conductivity", "of": {"temperature_K": 600}, "method": {"name": "the phonons' Boltzmann equation with three-phonon, four-phonon and isotope scattering, and wave-like tunnelling between branches, on forces from r²SCAN", "program": "The DFT code, phono3py 4.13 and FourPhonon 1.3, with our own scripts for the force constants", "known_error": "In our test of r²SCAN near 300 K on 44 crystals that are bonded in three dimensions, it lay typically 13% above single crystals' measured values and 50% above polycrystals', and one in ten was off by a factor of 2."}, "notes": ["The crystal is taken as perfectly ordered, and any mixing of its elements on one kind of site, as in a solid solution, would usually lower the conductivity, and greatly if their masses differ widely.", "The conductivity is a mean over directions, for the perfect lattice as it is at 0 K, whether or not that survives to this temperature.", "The force constants were fitted to the forces in 118 randomly displaced supercells, with Born charges found by perturbation theory with r²SCAN.", "The strongest bonds set the cubic forces' share, which says little of a loosely held atom.", "The carriers' medians are weighted by the heat that each mode carries, and that of the free path needn't be the product of the other two. These medians follow whichever modes still carry the heat, so more scattering can raise them.", "Branches are counted from the lowest at each wavevector.", "The phonons' mesh has 686 wavevectors, and a listed mode's share of the heat is that of all its equivalent wavevectors together. The modes nearest Γ also stand for the longer waves that the mesh misses, so their shares, and those of the lowest frequencies, depend on the mesh.", "Tunnelling between branches is in the conductivity, and is left out of the shares of the heat and of the medians.", "An element's sites are numbered in the order in which the structure lists them.", "Wavevectors q are in the reciprocal axes of the conventional cell.", "The values leave out spin–orbit coupling.", "The remaining notes are on the crystal's structure and ground state.", "In a wide-gap oxide of Ti, V, Nb, Ta, Mo or W, the gap in r²SCAN is typically 0 to 15% below the measured edge of absorption, by our tests."], "structure": {"cell": {"a": 6.485, "c": 5.909}, "sites": [["Sc", "2a", 0, 0, 0], ["Ta", "2c", 0, 0.5, 0.25], ["Si", "2b", 0, 0, 0.5], ["Si", "2d", 0, 0.5, 0.75], ["O", "8i", 0.1928, 0, 0.6751], ["O", "8i", 0.3187, 0, 0.0613]], "relaxed_in": "r²SCAN", "starting_structure": "a calculated one from the Alexandria database"}, "values": {"conductivity_W_per_m_K": 7.5, "conductivity_by_axis_W_per_m_K": {"a": 7.2, "b": 7.2, "c": 8.1}, "isotopically_pure_conductivity_W_per_m_K": 7.5, "conductivity_in_100_nm_grains_W_per_m_K": 5.6, "conductivity_by_axis_within_one_100_nm_grain_W_per_m_K": {"a": 5.3, "b": 5.3, "c": 6.3}, "frequency_below_which_heat_is_carried_in_100_nm_grains_cm-1": {"50%": 114, "90%": 399}, "percent_of_heat_by_the_lowest_three_branches_in_100_nm_grains": 69, "lattice_thermal_diffusivity_mm2_per_s": 2.1, "isochoric_heat_capacity_MJ_per_m3_K": 3.49, "heat_carriers": {"median_free_path_nm": 22, "median_speed_km_per_s": 3.9, "median_lifetime_ps": 4.8, "percent_of_heat_capacity_that_carries_half_the_heat": 0.93}, "frequency_below_which_heat_is_carried_cm-1": {"50%": 94, "90%": 345}, "percent_of_heat_by_frequency_cm-1": {"0 to 50": 17, "50 to 100": 35, "100 to 150": 23, "150 to 200": 4, "200 to 250": 6, "250 to 300": 3, "300 to 350": 2, "350 to 400": 2, "400 to 450": 1, "450 to 500": 1, "over 500": 5}, "percent_of_heat_by_branch": {"1": 34, "2": 22, "3": 21, "4": 1, "5": 2, "6": 3, "7 to 36": 18}, "modes_that_carry_the_most_heat": [{"branch": 1, "at": "q = (1/7, 0, 0)", "equivalent_wavevectors": 4, "frequency_cm-1": 24, "speed_km_per_s": 3.2, "lifetime_ps": 110, "percent_of_heat": 5.8}, {"branch": 3, "at": "q = (1/7, 0, 0)", "equivalent_wavevectors": 4, "frequency_cm-1": 64, "speed_km_per_s": 8.4, "lifetime_ps": 9.9, "percent_of_heat": 3.5}, {"branch": 3, "at": "q = (1/7, 0, 1/7)", "equivalent_wavevectors": 8, "frequency_cm-1": 94, "speed_km_per_s": 8.0, "lifetime_ps": 5.7, "percent_of_heat": 3.3}, {"branch": 1, "at": "q = (1/7, 0, 1/7)", "equivalent_wavevectors": 8, "frequency_cm-1": 44, "speed_km_per_s": 4.1, "lifetime_ps": 20, "percent_of_heat": 3.1}, {"branch": 2, "at": "q = (1/7, 0, 0)", "equivalent_wavevectors": 4, "frequency_cm-1": 34, "speed_km_per_s": 4.6, "lifetime_ps": 28, "percent_of_heat": 3.0}, {"branch": 2, "at": "q = (1/7, 0, 1/7)", "equivalent_wavevectors": 8, "frequency_cm-1": 58, "speed_km_per_s": 5.1, "lifetime_ps": 10, "percent_of_heat": 2.5}, {"branch": 3, "at": "q = (1/7, 1/7, 0)", "equivalent_wavevectors": 4, "frequency_cm-1": 77, "speed_km_per_s": 7.0, "lifetime_ps": 11, "percent_of_heat": 2.5}, {"branch": 3, "at": "q = (0, 0, 1/7)", "equivalent_wavevectors": 2, "frequency_cm-1": 76, "speed_km_per_s": 9.1, "lifetime_ps": 10, "percent_of_heat": 2.4}], "heat_capacity_weighted_anharmonic_linewidth_percent_of_frequency": 2.2, "cubic_forces_at_classical_thermal_displacements_percent_of_harmonic": 17, "four_phonon_percent_of_heat_carrying_phonons_scattering": 7, "tunnelling_percent_of_conductivity": 9}, "ground_state": {"method": "r²SCAN", "program": "dft", "energy_above_hull_meV_per_atom": 35, "magnetic_order": "none"}, "notes_on_the_results": {"notes": ["The conductivity would be 7% higher without four-phonon scattering, and 1% higher in the relaxation-time approximation.", "Our own correction for the longest sound waves, which phono3py's mesh samples poorly, gives 13% of the conductivity.", "The grains' walls are taken to scatter every phonon. The conductivity in grains includes 0.64 W/(m K) of tunnelling, which was calculated again with the walls' scattering added to the modes' widths. The values by axis within one grain include tunnelling.", "Tunnelling isn't calculated again for the mean values without four-phonon scattering and with one isotope of each element, but is held at 0.63 W/(m K).", "By the fitted force constants, the lowest optical mode at Γ is 142 cm⁻¹, moving the atoms mostly perpendicular to c, with 100% of its kinetic energy on O (52% on O2 and 48% on O1); and the lowest mode of the waves that double the cell, at the zone-boundary point q = (0, 0, 1), is 101 cm⁻¹, moving the atoms mostly perpendicular to c, with 63% of its kinetic energy on Ta, 17% on O (11% on O2) and 10% on Si. A mode can be low because its atoms are heavy, so these shares needn't show which atom is held most loosely.", "A separate calculation of its harmonic spectrum, by frozen waves, found no imaginary mode at its own wavevectors."]}, "run_times": {"this_property": ["Drawing of randomly displaced supercells: 2 s on 4 vCPUs (Intel Xeon).", "r²SCAN single point, 54 runs: from 5 s (60 atoms, 2×2×2 k-mesh) to 12 s (60 atoms, 12 k-points) on 16 vCPUs, summing to 7.4 min.", "r²SCAN single point, 68 runs: from 10 s (36 atoms, 12 k-points) to 23 s (48 atoms, 9 k-points) on 4 vCPUs, summing to 18 min.", "r²SCAN DFPT permittivity and Born charges with their ground state (12 atoms, 72 k-points, further k-points of its own for the field's response): 20 s on 4 vCPUs (Intel Xeon).", "phono3py and FourPhonon, phonon Boltzmann transport with three-phonon scattering and randomly sampled four-phonon processes, after a fit of force constants to given forces (12 atoms, 686 three-phonon q-points): 3.2 min on 16 vCPUs (AMD EPYC).", "Together these used 4.1 vCPU-hours."]}}